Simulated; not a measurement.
{"formula": "Rb2AgVS4", "space_group": "Fddd", "property": "relaxed structure and ground state", "method": {"name": "rev-vdW-DF2", "program": "VASP 6.6.1", "in_general": "The crystal is relaxed with density functional theory in VASP, a plane-wave PAW code, using rev-vdW-DF2, a nonlocal van der Waals functional, with spin. DFT starts from a learned potential's guess (PET-MAD or PET-OMat) where that lies near the starting structure, and from the starting structure too where the guess goes far. A few collinear magnetic orders are tried wherever a moment survives, and the relaxation keeps the starting symmetry unless such an order lowers it. All this is at 0 K, for perfectly ordered crystals, without zero-point energy, spin–orbit coupling or a Hubbard U. VASP gives the energies, forces and stresses, and our own optimiser moves the atoms and the cell, with the stress corrected for the finite cutoff."}, "structure": {"origin_choice": 2, "cell": {"a": 5.778, "b": 13.275, "c": 22.938}, "sites": [["Rb", "16g", 0.125, 0.125, 0.4441], ["Ag", "8a", 0.125, 0.125, 0.125], ["V", "8b", 0.125, 0.125, 0.625], ["S", "32h", 0.0798, 0.2767, 0.9312]], "relaxed_in": "rev-vdW-DF2", "starting_structure": "a measured one from the Crystallography Open Database", "before_relaxation": {"space_group": "Fddd", "origin_choice": 2, "cell": {"a": 5.82, "b": 13.359, "c": 23.184}, "sites": [["Rb", "16g", 0.125, 0.125, 0.4451], ["Ag", "8a", 0.125, 0.125, 0.125], ["V", "8b", 0.125, 0.125, 0.625], ["S", "32h", 0.0785, 0.2775, 0.9302]]}}, "values": {"volume_Å3_per_atom": 27.49, "density_g_per_cm3": 3.46, "formation_energy_eV_per_atom": -1.016, "band_gap_eV": 1.32, "least_direct_gap_eV": 1.45, "magnetic_order": "none"}, "measured": ["Measured at an unlisted temperature: a = 5.820 Å, b = 13.359 Å and c = 23.184 Å (Bensch and Dürichen, Chemische Berichte, 1996; COD 1509519). The relaxed volume is 2.4% smaller. In the measured cell, the relaxed fractional coordinates put every atom within 0.03 Å of its measured place."], "notes_on_the_results": {"notes": ["Relaxed Rb₂AgVS₄: space group Fddd, 16 atoms in the primitive cell, 27.49 Å³ per atom, 3.46 g/cm³", "Neighbours: Rb has 8 S at 3.32 to 3.75 Å. Ag has 4 S at 2.50 Å and 2 V at 2.89 Å [AgS₄ tetrahedron, angles 94 to 118°]. V has 4 S at 2.18 Å and 2 Ag at 2.89 Å [VS₄ tetrahedron, angles 107 to 114°]. S has 1 V at 2.18 Å, 1 Ag at 2.50 Å (V–S–Ag 76°) and 4 Rb at 3.32 to 3.75 Å. The shortest Rb–Ag distance is 3.95 Å and Rb–V 3.95 Å.", "Formation energy: −1.016 eV per atom, from bcc Rb (space group Im-3m), fcc Ag (space group Fm-3m), bcc V (space group Im-3m) and orthorhombic S₈ (space group Fddd).", "Magnetism: no moments survive from a start with parallel spins.", "Band gap (rev-vdW-DF2): 1.32 eV, indirect, from a point near k = (0.49, 0, 0.01) to Γ. The least direct gap is 1.45 eV, at a point near k = (0.49, 0, 0). Here k is in the reciprocal axes of the conventional cell."]}, "run_times": {"this_calculation": ["VASP, rev-vdW-DF2 single point, 2 runs (16 atoms): 1.8 min (15 k-points, spin-polarised, light settings) and 2.5 min (75 k-points) on 32 vCPUs.", "The learned potential PET-OMat, finite-difference Hessian to precondition DFT's relaxation (16 atoms): 12 s on 4 vCPUs (AMD EPYC).", "VASP, rev-vdW-DF2 relaxation (16 atoms, 15 k-points, 4 steps): 5.0 min on 32 vCPUs (AMD EPYC).", "VASP, rev-vdW-DF2 single point with band energies (16 atoms, 20 k-points, bands at 91 k-points): 12 min on 32 vCPUs (Intel Xeon).", "Together these used 11 vCPU-hours."]}}